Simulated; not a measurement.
{"compound": "In2(tmeda)(Me)6", "formula": "C12H34In2N2", "g_per_mol": 436.1, "ligands_with_charges_guessed_from_their_bond_lengths": {"tmeda": "CN(C)CCN(C)C, bound by 2 N to 2 metal atoms in the start", "Me": "[CH3-], bound by 1 C in the start"}, "crystal": "This packing is hypothetical. The start is the measured structure of Ga2(tmeda)(Me)6 (Byers et al., 1992, doi:10.1107/S0108270192001495; COD 2000464), with its Ga replaced by In. A real crystal of the compound, if there is one, may pack or join in another way, which would probably make it less volatile. As it's used here, it's in P2_1/c and is made of molecules, with 2 C12H34In2N2 in a primitive cell.", "method": "Plane-wave PAW DFT in VASP 6.6.1, at 520 eV, without spin–orbit coupling. rev-vdW-DF2 relaxed the crystal, with its cell and in its starting symmetry unless a mode at Γ proved clearly unstable, and the free molecule. r²SCAN-D4, r²SCAN+rVV10 and, in all but the dearest crystals, PBE0-D4 are single points on those structures. The compound is taken to stay this crystal and to evaporate whole: melting, other crystal forms, the loss of a ligand and decomposition weren't calculated, so a value doesn't show that it can be sublimed. Each molecule is in a cube that keeps it over 9 Å from its images, with a dipole correction. The crystal's k-mesh is 2×2×2 for its energies, in a primitive cell of 7.4×10.9×12.1 Å. PBE0's exact exchange is cut off at 7 Å in both phases. No larger or smaller molecule was tried in the vapour. Every method shares rev-vdW-DF2's harmonic vibrations. The crystal has no thermal expansion or disorder, which overstates the entropy of sublimation and the pressure. The gas is ideal, with one conformer and any mirror image. Above its melting point the real pressure is the liquid's, which is lower. The vibrations come from finite differences, of 0.007 Å in the gas and 0.015 Å in the crystal, in a cell of 200 atoms at one k-point, with Phonopy and no dipole–dipole correction. Imaginary modes count as real, and none as under 8 cm⁻¹. By our own approximation, each group that can turn has a weak further spring, so that its entropy tends to a free rotor's and doesn't grow without limit.", "known_errors": ["In a check against measurements, rev-vdW-DF2 met our marks for enthalpies and temperatures, but missed our mark for changes between like compounds. They're mostly halides, carbonyls, cyclopentadienyls and β-diketonates, with no amide or alkoxide. Some vibrations, single points and gases' shapes were redone after its first scores.", "On 69 measured crystals the enthalpy's mean error was 13% in rev-vdW-DF2, 13% in r²SCAN-D4, 19% in r²SCAN+rVV10 and 11% in PBE0-D4, with biases of +8%, +3%, +17% and +3%. Part of that is the measurements', as two of one compound differ by 13% on average, in the 39 that have several. In rev-vdW-DF2 the change between 92 like pairs was off by 14 kJ/mol (81% of its mean size), with the right sign in 40 of the 53 changes of 10 kJ/mol or more.", "On 29, the kelvins at which a measured pressure is reached were off by 8%, 12%, 8% and 12%, in that order of methods, and the pressures by a mean 1.0, 1.6, 1.0 and 1.7 powers of ten. For the 16 metal-organics, hypothetical packings included, log10 of the calculated pressure over the measured one averaged +1.2, +1.9, +0.1 and +2.4, and 9 M(acac)3's entropies of sublimation were 12 to 20% too high, which r²SCAN+rVV10's high enthalpies offset.", "Hypothetical packings were off by 24% in 25 enthalpies and 15% in 6 temperatures, in rev-vdW-DF2. The worst temperature, ZrBr4's, was off by -44%.", "A second DFT program, our DFT code, repeated 44 early crystals' static energies on the same structures. It differed by a mean 1.5% in r²SCAN+rVV10, but was always lower in rev-vdW-DF2: by 4 to 7% for compounds with carbon, and by up to 18% for halides.", "In small crystals, 680 eV (six tested) or finer grids (five) moved the static energies by 0.6% at most. Another 3 Å on the least vacuum and the mesh's least repeat (eleven) moved them by up to 0.3%, or 2% in SbI3. A larger cell for the vibrations moved six crystals' entropies by up to 1.6%, and their lowest optical modes by up to 7%, but in 39 whose first cell had forces of over 0.04 eV/Å it moved the entropy by up to 6%, and in 17 of those a low mode by 10 to 58%. ", "For a random 30 early molecules of over 35 atoms, a longer search of the gas's shapes, from another seed, gained at most 0.6 kJ/mol (0.3% of the static energy). "], "spin": {"net_unpaired_electrons": "0", "about": "No other spin of the crystal's own molecule was calculated."}, "sublimation": [{"change": "In2(tmeda)(Me)6, crystal → In2(tmeda)(Me)6, gas", "static_energy_kJ_per_mol": {"rev-vdW-DF2": 122.0, "r²SCAN-D4": 113.4, "r²SCAN+rVV10": 129.0, "PBE0-D4": 108.6, "range": "20.4 kJ/mol, 17% of their mean size"}, "enthalpy_at_298_K_kJ_per_mol": {"rev-vdW-DF2": 115.5, "r²SCAN-D4": 106.9, "r²SCAN+rVV10": 122.5, "PBE0-D4": 102.1, "range": "20.4 kJ/mol, 18% of their mean size"}, "entropy_at_298_K_and_1_bar_J_per_mol_K": 270, "zero_point_change_kJ_per_mol": -6.2}], "vapour_pressure_over_the_crystal": {"°C": [25, 75, 125], "log10_Pa": {"r²SCAN-D4": [0.4, 3.0, 5.0], "r²SCAN+rVV10": [-2.4, 0.7, 3.0], "PBE0-D4": [1.2, 3.8, 5.7]}, "K_at_which_it_is_133_Pa_(1_Torr)": {"rev-vdW-DF2": 356, "r²SCAN-D4": 329, "r²SCAN+rVV10": 378, "PBE0-D4": 314, "range": "64 K, 19% of their mean size"}}, "parts_of_the_first_static_energy_kJ_per_mol": {"parting_the_rigid_molecules_in_rev-vdW-DF2": 143.6, "their_relaxing_in_the_gas_in_rev-vdW-DF2": -21.6, "the_D4_term_of_r²SCAN-D4": 69.1, "the_D4_term_of_PBE0-D4": 114.7}, "in_rev-vdW-DF2": {"mean_bonds_Å": {"relaxed_crystal": {"In–C": 2.202, "In–N": 2.445}, "gas": {"In–C": 2.2, "In–N": 2.48}}, "crystal": {"density_g_per_cm3": 1.599, "short_contacts_between_molecules_Å": {"C···H": 2.75, "H···H": 2.18, "C···C": 3.57, "In···C": 4.07}, "lowest_optical_modes_at_Γ_cm-1": "19 21 30 36 37 39 40 47 48 52 55 57", "space_group": "P2_1/c", "hall_symbol": "-P 2ybc", "cell_Å_and_degrees": [10.95, 7.361, 12.976, 90.0, 119.985, 90.0], "fractional_sites": "In 0.7827 0.3598 0.5230; N 0.6904 0.0660 0.5406; C 0.7721 0.0142 0.6674; C 0.7159 0.9360 0.4667; C 0.5378 0.0876 0.4987; C 0.8110 0.4878 0.6868; C 0.9766 0.2688 0.5276; C 0.6004 0.4430 0.3518; H 0.7459 0.8760 0.6835; H 0.8852 0.0172 0.6961; H 0.7517 0.1119 0.7211; H 0.6881 0.7954 0.4770; H 0.6532 0.9755 0.3724; H 0.8281 0.9382 0.4933; H 0.4884 0.1415 0.4073; H 0.5288 0.1928 0.5551; H 0.7104 0.5192 0.6829; H 0.8734 0.4000 0.7646; H 0.8695 0.6160 0.7016; H 0.0603 0.3697 0.5765; H 0.0133 0.1377 0.5737; H 0.9604 0.2558 0.4371; H 0.5669 0.3319 0.2862; H 0.5105 0.4818 0.3629; H 0.6290 0.5610 0.3159"}, "gas": {"In2(tmeda)(Me)6": {"search": "The learned potential OrbMol-v2 relaxed 40 shaken starts, with any groups turned, and no other isomer tried. DFT relaxed the shape that it has in the crystal's start, and the potential's lowest. The second ended lower, by 12.5 kJ/mol.", "ligand_atoms_at_bonding_distance": "In has 3 C and 1 N (×2)", "dipole_D": 0.64, "symmetry_within_0.3_Å": {"symmetry_number": 1, "is_chiral": true}, "lowest_modes_cm-1": "8 29 38 44 52 69 76 80 90 99 103 108", "structure_Å": "In 1.096 -1.926 2.533; In -1.013 2.021 -2.508; N 1.138 -1.567 0.080; N -1.349 1.329 -0.150; C 0.414 -2.660 -0.596; C 2.562 -1.619 -0.301; C -0.723 2.315 0.750; C -2.809 1.345 0.062; C 0.606 -0.236 -0.294; C -0.854 -0.044 0.104; C -1.023 -2.426 2.867; C 2.510 -3.607 2.555; C 1.813 0.088 3.051; C 1.130 2.524 -2.485; C -2.427 3.701 -2.475; C -1.654 0.101 -3.373; H 0.440 -2.535 -1.697; H 0.890 -3.615 -0.335; H -0.630 -2.696 -0.262; H 2.686 -1.465 -1.391; H 3.114 -0.832 0.233; H 2.981 -2.595 -0.024; H -0.921 2.065 1.810; H -1.139 3.309 0.533; H 0.361 2.355 0.589; H -3.061 1.033 1.095; H -3.292 0.657 -0.647; H -3.194 2.358 -0.112; H 0.719 -0.086 -1.386; H 1.242 0.507 0.210; H -1.494 -0.718 -0.485; H -0.994 -0.298 1.174; H -1.623 -1.539 3.120; H -1.471 -2.910 1.986; H -1.096 -3.136 3.705; H 2.482 -4.088 3.545; H 2.238 -4.371 1.811; H 3.543 -3.281 2.366; H 2.665 0.392 2.422; H 1.018 0.843 2.956; H 2.157 0.094 4.096; H 1.447 2.888 -1.496; H 1.323 3.331 -3.209; H 1.758 1.663 -2.757; H -2.280 4.314 -3.377; H -2.256 4.353 -1.604; H -3.472 3.361 -2.463; H -2.603 -0.244 -2.935; H -0.896 -0.686 -3.236; H -1.817 0.222 -4.455"}}}, "doubts": ["In is larger than Ga, and has few and small ligands here, so the real compound may well form bridges, and be far less volatile.", "Some of these results are doubtful; see the notes after them."], "notes_on_the_results": {"doubts": ["Free In2(tmeda)(Me)6 has 1 mode under 15 cm⁻¹ in size. Unless it's only a group's turning, such a mode swings too far in the harmonic model, and each may overstate the pressure two to four times."]}, "run_times": ["r²SCAN single point on a molecule, to choose its spin, in VASP (50 atoms): 66 s on 16 vCPUs (AMD EPYC).", "rev-vdW-DF2 relaxation of a crystal and its cell in VASP (100 atoms): 841 s on 16 vCPUs (Intel Xeon).", "rev-vdW-DF2 force constants of a crystal by finite differences in VASP, 3 runs (200 atoms): 3,359 to 4,161 s each on 16 vCPUs (AMD EPYC, Intel Xeon).", "phonons and free energies from the force constants, in Phonopy (100 atoms): 5 s on 4 vCPUs (Intel Xeon).", "single points on a crystal, up to r²SCAN+rVV10, in VASP (100 atoms): 271 s on 16 vCPUs (Intel Xeon).", "single points on a crystal, up to PBE0, in VASP (100 atoms): 2,389 s on 16 vCPUs (AMD EPYC).", "rev-vdW-DF2 single point on a molecule in its crystal's shape, in VASP (50 atoms): 146 s on 16 vCPUs (AMD EPYC).", "a search of a molecule's shapes, with the learned potential OrbMol-v2 (50 atoms): 219 s on 8 vCPUs (AMD EPYC).", "rev-vdW-DF2 relaxation of a molecule in VASP, 2 runs (50 atoms): 609 to 1,499 s each on 16 vCPUs (AMD EPYC, Intel Xeon).", "rev-vdW-DF2 force constants of a molecule by finite differences in VASP, 8 runs (50 atoms): 2,035 to 2,649 s each on 16 vCPUs (AMD EPYC).", "single points on a molecule, up to r²SCAN+rVV10, in VASP (50 atoms): 610 s on 16 vCPUs (AMD EPYC).", "single points on a molecule, up to PBE0, in VASP (50 atoms): 343 s on 16 vCPUs (AMD EPYC)."]}